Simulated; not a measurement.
{"formula": "Ho4PdGa12", "space_group": "Im-3m", "property": "plasma frequency and Fermi velocity", "method": {"name": "r²SCAN", "program": "Our DFT code and BoltzTraP2 26.3.1", "known_error": "In our tests on 28 metals, its plasma frequencies missed the measured ones by 13% in the median and were mostly too high, most of all in the magnets Fe and FeSn, at 1.7 and 2.6 times the measured."}, "notes": ["BoltzTraP2 interpolated the bands from 1140 irreducible k-points. The sums over the Fermi surface are at 300 K, without spin–orbit coupling. The plasma frequency is Drude's, unscreened. All electrons are taken to have one mean free path λ, which isn't calculated. Correlations that make electrons heavier are left out.", "The remaining notes are on the crystal's structure and ground state.", "Ho is calculated as trivalent, with its 4f electrons held in the core, so their moment and levels are left out. Its PAW file is pslibrary's, regenerated with an added f projector that was set by agreement with VASP."], "structure": {"cell": {"a": 8.531}, "sites": [["Ho", "8c", 0.25, 0.25, 0.25], ["Pd", "2a", 0, 0, 0], ["Ga", "12d", 0.25, 0, 0.5], ["Ga", "12e", 0.2974, 0, 0]], "relaxed_in": "r²SCAN", "starting_structure": "a calculated one from the Materials Project"}, "values": {"plasma_frequency_eV": 3.49, "rms_fermi_velocity_1e5_m_per_s": 6.47, "resistivity_times_mean_free_path_1e-16_ohm_m2": 28.4}, "ground_state": {"method": "r²SCAN", "program": "our DFT code", "energy_above_hull_meV_per_atom": 0, "magnetic_order_without_4f_moments": "none"}, "notes_on_the_results": {"notes": ["On their own k-mesh, these sums have 0.20 states per eV and atom at the Fermi level."]}, "run_times": {"this_property": ["Our DFT code, r²SCAN single point with band energies (17 atoms, 6×6×6 k-mesh, bands at 20 k-points): 18 s on 4 vCPUs (AMD EPYC).", "Our DFT code, r²SCAN single point with band energies, 10 runs (17 atoms, 6×6×6 k-mesh): from 9 s (bands at 35 k-points) to 94 s (bands at 1,140 k-points) on 16 vCPUs (AMD EPYC), summing to 5.3 min.", "BoltzTraP2, band interpolation and Boltzmann transport, 6 runs (17 atoms, 6 bands): from 5 s (20 irreducible k-points) to 21 s (1,140 irreducible k-points) on 4 vCPUs (Intel Xeon), summing to 57 s.", "Together these used 90 vCPU-minutes."]}}